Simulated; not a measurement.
{"formula": "Rh3PdB2", "space_group": "Pm", "property": "Bader charges", "method": {"name": "r²SCAN, with Bader's analysis of the density", "program": "our DFT code", "known_error": "In our tests on over 100 crystals, our DFT code's and VASP's mean charges of an element differed by 0.01 e in the median, and by about 0.3 e at most, in perchlorates, where our DFT code's match a calculation with all the electrons."}, "notes": ["Sites are numbered by element in the order of the structure's list, and are given only where an element's atoms differ by 0.05 e or more.", "A Bader charge is not an oxidation state: in a salt it's usually smaller, and in an alloy it also counts how the atoms share the space.", "Our own script averages the atoms' charges, and gives any maximum of the density on a bond between two like atoms of a non-metal or metalloid to those atoms.", "Electrons between the atoms, as in an electride, count as an atom's unless the density has a maximum there."], "values": {"mean_charges_e": {"Rh": -0.11, "Pd": -0.06, "B": 0.2}, "charges_of_unlike_sites_e": {"B1": 0.23, "B2": 0.17}, "mean_basin_volumes_Å3": {"Rh": 15.0, "Pd": 15.0, "B": 6.3}}, "structure": {"cell": {"a": 4.637, "b": 3.159, "c": 4.959, "beta": 91.78}, "sites": [["Rh", "1a", 0, 0, 0], ["Rh", "1a", 0.2466, 0, 0.5135], ["Rh", "1b", 0.498, 0.5, 0.0234], ["Pd", "1b", 0.7519, 0.5, 0.5207], ["B", "1a", 0.6001, 0, 0.7832], ["B", "1b", 0.1205, 0.5, 0.2567]], "relaxed_in": "r²SCAN", "starting_structure": "a calculated one from the Open Quantum Materials Database"}, "ground_state": {"method": "r²SCAN", "program": "our DFT code", "energy_above_hull_meV_per_atom": 32, "magnetic_order": "none"}, "run_times": {"this_property": ["Our DFT code, r²SCAN single point with Bader charges (6 atoms, 1,200 k-points): 50 s on 4 vCPUs (AMD EPYC)."]}}